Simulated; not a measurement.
{"formula": "Zn2In3Ga9", "space_group": "Immm", "property": "optical response and colour of a metal", "method": {"name": "r²SCAN", "program": "dft", "known_error": "In our tests on 21 metals, its reflectance near 633 nm missed the measured one by 4 percentage points in the median, but by 19 to 28 in copper, TiN and AuAl₂, and in an earlier test by 38 in VN."}, "notes": ["The spectrum is that of independent particles, without local fields or spin–orbit coupling. The free electrons' damping isn't calculated, but taken as 0.1 eV. The transitions between bands are smeared by 0.1 eV, and their lifetimes, which would smooth peaks and dips, are left out.", "A reflectance is a flat surface's at normal incidence, and the colour is that of its mirror reflection in daylight. They and ε are means over polarisations. The film is free-standing and has that mean ε, and the sunlight is AM1.5G. The sphere is far smaller than the wavelength, and a value for a range is a mean over photon energy.", "The lowest plasmon is taken as the first energy at which ε₁ rises through zero with an ε₂ under 2, or under 5 if that zero is sharp. The strongest peak of energy loss can lie far higher. Over 8 eV ε₁ often grazes zero, so the plasmon can be many eV wide, and another zero could have counted. Its energy hasn't been tested against measurement."], "structure": {"cell": {"a": 4.193, "b": 10.497, "c": 12.352}, "sites": [["Zn", "4g", 0, 0.2944, 0], ["In", "2b", 0, 0.5, 0.5], ["In", "4j", 0.5, 0, 0.3189], ["Ga", "2c", 0.5, 0.5, 0], ["Ga", "8l", 0, 0.123, 0.1608], ["Ga", "8l", 0, 0.2162, 0.36]], "relaxed_in": "r²SCAN", "starting_structure": "a calculated one from the Alexandria database"}, "values": {"unscreened_plasma_energy_of_free_electrons_eV": 6.73, "least_unscreened_plasma_energy_over_polarisations_eV": 6.22, "polarisation_of_plasmon_and_onset": "along a", "lowest_plasmon_eV": 12.93, "interband_onset_eV": null, "reflectance_percent": {"450 nm": 87, "550 nm": 87, "633 nm": 87, "650 nm": 86}, "permittivity_at_633_nm": {"ε1": -49, "ε2": 31}, "interband_ε2": {"0.5 eV": 231, "0.75 eV": 131, "1 eV": 105, "1.25 eV": 90, "1.5 eV": 67, "2 eV": 29, "3 eV": 8.3, "5 eV": 1.7}, "plasmonic_quality_−ε1/ε2_at_633_nm": 1.6, "colour_CIELAB": {"L*": 95, "a*": 0, "b*": 0, "C*": 0}, "sunlight_absorbed_by_an_opaque_piece_percent": 14, "daylight_through_a_10_nm_film_percent": 9, "width_of_hyperbolic_range_eV": 0.0, "absorption_of_a_small_sphere_in_water_um2_per_um3": {"400 to 700 nm": 3.7, "700 to 1350 nm": 1.2}, "mean_interband_ε2_from_800_to_2500_nm": 114}, "ground_state": {"method": "r²SCAN", "program": "dft", "energy_above_hull_meV_per_atom": 75, "magnetic_order": "none"}, "notes_on_the_results": {"notes": ["The free electrons' plasma energy is 6.73 eV (7.6 along a, 6.2 along b and 6.3 along c). The plasmon is given for light polarised along a, where the crystal conducts best. With the transitions between bands, the lowest plasmon lies at 12.93 eV, where that polarisation's ε₁ rises through zero and ε₂, with the free electrons' part, is 0.17.", "For light polarised along a, the ε₂ of the transitions between bands is already over 1 at 0.3 eV, the lowest energy that is looked at, so no onset is given. A clear window, in which it stays under 1 just above the plasmon, is looked for only where the plasmon lies under 5 eV.", "At 633 nm, depending on the polarisation, it reflects 86% along a, 88% along b and 85% along c, a contrast of 3 points.", "The absorption of a small sphere of it in water has no strong, clear peak between 0.5 and 5 eV, but rises to 43 μm² per μm³ by 5 eV. The sphere's plasmon needs ε₁ near −3.5 and a small ε₂."]}, "run_times": {"this_property": ["r²SCAN single point with independent-particle optics (14 atoms, 288 k-points, 144-point k-mesh for the optics, 171 bands, k·p interpolation between the k-points): 62 s on 16 vCPUs (Intel Xeon)."]}}